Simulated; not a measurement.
{"formula": "Ca3SnSi2O9", "space_group": "P2_1/c", "property": "dielectric response", "method": {"name": "r²SCAN perturbation theory, at 0 K", "program": "dft", "known_error": "In our tests against measurements, in r²SCAN, electronic permittivities of main-group and closed-shell compounds were typically 4% too high (65 crystals), and static ones under 20 were 4% off (85, mostly measured at room temperature)."}, "notes": ["The indices and the reflectance, at normal incidence, hold well below the gap and above the vibrations, and the polarisability is by Clausius and Mossotti's relation. A single permittivity is a mean over directions, and the single index and the reflectance follow from the mean electronic permittivity. The principal indices are listed lowest first, and the birefringence is their spread.", "Tensors have x along a and y in the plane of a and b, and a Born tensor is that of the atom at its site's listed position, with a row for each direction of the field. An element's sites are numbered in the structure's order.", "The listed frequencies are harmonic, at Γ and transverse, with each degenerate set given once. Stability away from Γ wasn't calculated.", "The values leave out spin–orbit coupling.", "The remaining notes are on the crystal's structure and ground state.", "The gap in r²SCAN is typically 20 to 30% too narrow, by our tests."], "structure": {"cell": {"a": 7.339, "b": 10.062, "c": 10.42, "beta": 91.22}, "sites": [["Ca", "4e", 0.1187, 0.1645, 0.0831], ["Ca", "4e", 0.3636, 0.08, 0.3899], ["Ca", "4e", 0.3722, 0.6944, 0.4035], ["Sn", "4e", 0.1193, 0.5591, 0.1174], ["Si", "4e", 0.1678, 0.6247, 0.685], ["Si", "4e", 0.4004, 0.137, 0.8043], ["O", "4e", 0.0846, 0.0025, 0.2596], ["O", "4e", 0.0899, 0.1168, 0.5093], ["O", "4e", 0.103, 0.7312, 0.2379], ["O", "4e", 0.1458, 0.6058, 0.5333], ["O", "4e", 0.3025, 0.5006, 0.2618], ["O", "4e", 0.3393, 0.6097, 0.0173], ["O", "4e", 0.3539, 0.2322, 0.2199], ["O", "4e", 0.3803, 0.169, 0.9542], ["O", "4e", 0.3836, 0.6078, 0.7316]], "relaxed_in": "r²SCAN", "starting_structure": "a calculated one from the Materials Project"}, "values": {"static_permittivity": 9.47, "electronic_permittivity": 3.06, "ionic_permittivity": 6.41, "refractive_index": 1.75, "principal_refractive_indices": [1.745, 1.747, 1.756], "birefringence": 0.011, "reflectance_below_the_gap": 0.074, "electronic_polarisability_Å3_per_formula_unit": 18.7, "static_permittivity_tensor": [[9.94, 0, -0.56], [0, 9.76, 0], [-0.56, 0, 8.7]], "electronic_permittivity_tensor": [[3.07, 0, 0.02], [0, 3.05, 0], [0.02, 0, 3.07]], "born_charges_e": [{"site": "Ca1", "mean": 2.46, "tensor": [[2.44, 0.05, 0.05], [0.12, 2.51, -0.21], [0.02, -0.13, 2.43]]}, {"site": "Ca2", "mean": 2.34, "tensor": [[2.5, 0.22, -0.04], [0.13, 2.38, -0.13], [-0.03, -0.2, 2.14]]}, {"site": "Ca3", "mean": 2.41, "tensor": [[2.29, 0, -0.08], [0.1, 2.31, 0.19], [0.02, 0.13, 2.61]]}, {"site": "Sn", "mean": 3.91, "tensor": [[4.03, 0.26, 0.19], [0.19, 3.63, 0.13], [0.09, 0.21, 4.07]]}, {"site": "Si1", "mean": 3.1, "tensor": [[2.93, 0.18, 0.09], [-0.03, 3.35, -0.08], [0.09, -0.49, 3.03]]}, {"site": "Si2", "mean": 3.07, "tensor": [[3.09, 0.22, -0.08], [0.13, 3.17, 0.17], [0.04, 0.36, 2.97]]}, {"site": "O1", "mean": -1.94, "tensor": [[-1.83, 0.46, 0.44], [0.32, -2.0, -0.38], [0.45, -0.51, -2.0]]}, {"site": "O2", "mean": -1.97, "tensor": [[-1.98, 0, -0.25], [-0.03, -2.09, 0.05], [-0.23, 0.09, -1.83]]}, {"site": "O3", "mean": -1.9, "tensor": [[-1.47, -0.24, 0.1], [-0.23, -2.47, -0.13], [0.04, -0.22, -1.77]]}, {"site": "O4", "mean": -1.84, "tensor": [[-1.61, -0.08, -0.09], [-0.05, -1.64, 0.08], [-0.07, 0.12, -2.27]]}, {"site": "O5", "mean": -1.92, "tensor": [[-1.77, 0.52, -0.46], [0.42, -2.16, 0.33], [-0.48, 0.38, -1.83]]}, {"site": "O6", "mean": -2.01, "tensor": [[-2.24, -0.1, 0.2], [-0.16, -1.97, 0.11], [0.18, 0, -1.81]]}, {"site": "O7", "mean": -1.89, "tensor": [[-1.71, -0.21, -0.14], [-0.14, -2.01, -0.17], [-0.1, -0.16, -1.95]]}, {"site": "O8", "mean": -1.88, "tensor": [[-1.72, -0.05, 0.08], [-0.04, -1.59, -0.17], [0.06, -0.2, -2.34]]}, {"site": "O9", "mean": -1.94, "tensor": [[-2.96, -0.07, -0.01], [-0.06, -1.42, 0.15], [-0.08, 0.17, -1.44]]}], "infrared_active_frequencies_cm-1": [91, 98, 100, 117, 120, 127, 133, 137, 141, 145, 153, 159, 164, 174, 179, 183, 188, 192, 196, 200, 201, 203, 213, 231, 233, 233, 247, 249, 252, 259, 263, 263, 274, 277, 282, 284, 294, 307, 308, 323, 326, 340, 347, 349, 357, 363, 369, 380, 382, 398, 405, 413, 421, 434, 440, 456, 457, 479, 483, 483, 489, 489, 503, 517, 526, 538, 551, 567, 576, 601, 603, 659, 663, 860, 860, 921, 923, 942, 958, 968, 977, 992, 995, 1027, 1030, 1041, 1047], "permittivity_that_each_adds": [0.0, 0.74, 0.0, 0.04, 0.02, 0.04, 0.01, 0.02, 0.07, 0.0, 0.01, 0.1, 0.16, 0.11, 0.31, 0.04, 0.01, 0.01, 0.12, 0.06, 0.13, 0.07, 0.01, 0.07, 0.24, 0.24, 0.2, 0.4, 0.01, 0.05, 0.17, 0.03, 0.01, 0.07, 0.42, 0.06, 0.18, 0.05, 0.11, 0.12, 0.0, 0.03, 0.24, 0.0, 0.0, 0.02, 0.05, 0.09, 0.01, 0.18, 0.05, 0.02, 0.0, 0.05, 0.16, 0.21, 0.02, 0.09, 0.04, 0.01, 0.0, 0.03, 0.02, 0.04, 0.0, 0.01, 0.03, 0.01, 0.02, 0.01, 0.02, 0.0, 0.01, 0.0, 0.08, 0.08, 0.01, 0.01, 0.04, 0.03, 0.06, 0.05, 0.01, 0.0, 0.02, 0.0, 0.03], "other_optical_frequencies_cm-1": [96, 99, 107, 111, 122, 124, 125, 135, 143, 147, 149, 156, 157, 168, 168, 174, 177, 179, 182, 191, 197, 203, 206, 214, 216, 226, 234, 240, 245, 250, 254, 260, 262, 266, 271, 281, 286, 302, 302, 304, 306, 316, 320, 321, 332, 344, 349, 352, 356, 367, 375, 376, 404, 407, 411, 411, 433, 446, 455, 461, 466, 470, 486, 497, 524, 526, 545, 555, 560, 566, 574, 576, 600, 603, 665, 666, 856, 864, 923, 924, 946, 958, 968, 982, 989, 1020, 1025, 1031, 1040, 1050], "highest_polar_longitudinal_frequency_cm-1": 1084}, "measured": ["Measured: static permittivity 8.4 (cuspidine, ceramic, microwave frequency).", "Measured: static permittivity 8.4 (cuspidine structure, ceramic, at microwave frequency)."], "ground_state": {"method": "r²SCAN", "program": "dft", "energy_above_hull_meV_per_atom": 0, "magnetic_order": "none"}, "notes_on_the_results": {"notes": ["Of the 6.41 that the ions add to the mean permittivity, 0.74 comes from the vibration at 98 cm⁻¹ (kinetic energy 56% O and 28% Ca). The polar vibrations' mean frequency, weighted by what each adds and taken over inverse squares, is 195 cm⁻¹.", "The lowest optical vibration's kinetic energy is 36% Sn, 32% Ca and 31% O, and the highest one's 57% O and 42% Si.", "The structure's symmetry forbids piezoelectricity."]}, "run_times": {"this_property": ["r²SCAN DFPT Γ-point phonons, permittivity and Born charges with their ground state (60 atoms, 12 k-points, further k-points of its own for the field's response): 9.9 min on 16 vCPUs (Intel Xeon)."]}}